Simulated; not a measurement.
{"formula": "Cr2ZrO8", "space_group": "Pmn2_1", "property": "piezoelectric response", "method": {"name": "r²SCAN, from the Berry phases and stresses of strained cells, the Born charges and the vibrations at Γ, at 0 K", "program": "dft", "known_error": "In our tests of r²SCAN on three crystals like wurtzite, d₃₃ was 2 to 20% from the measured one, and a soft crystal's coefficients, or those whose electrons' and atoms' parts largely cancel, can be much further off."}, "notes": ["The coefficients are the independent ones of one domain, in Voigt's notation, with x along a and y in the plane of a and b. e is for a held strain, and d for a free crystal. Both change sign in the inverted crystal.", "The remaining notes are on the crystal's structure and ground state.", "In a chromate or an alkali metal's vanadate, the gap in r²SCAN can be too wide, as four were by 15 to 23% in our tests."], "structure": {"cell": {"a": 5.68, "b": 7.622, "c": 8.814}, "sites": [["Cr", "2a", 0, 0.0369, 0], ["Cr", "2a", 0, 0.5852, 0.3233], ["Zr", "2a", 0, 0.2459, 0.6178], ["O", "2a", 0, 0.1021, 0.8203], ["O", "2a", 0, 0.1996, 0.1077], ["O", "2a", 0, 0.4018, 0.4266], ["O", "2a", 0, 0.7477, 0.4317], ["O", "4b", 0.2377, 0.9144, 0.0341], ["O", "4b", 0.2401, 0.5943, 0.2154]], "relaxed_in": "r²SCAN", "starting_structure": "a guess, made by putting other elements into another crystal's structure, and relaxing or resizing it with learned potentials"}, "values": {"largest_longitudinal_e_C_per_m2": 0.15, "largest_longitudinal_d_pC_per_N": 4.5, "largest_shear_d_pC_per_N": 8.3, "size_of_hydrostatic_d_pC_per_N": 0.5, "largest_longitudinal_g_mV_m_per_N": 35.9, "largest_thickness_coupling_k2_percent": 0.7, "largest_shear_thickness_coupling_k2_percent": 1.1, "largest_clamped_film_e31f_C_per_m2": 0.23, "largest_harvesting_figure_GPa": 0.45, "e_C_per_m2": {"e15": 0.03, "e24": -0.25, "e31": 0.13, "e32": 0.04, "e33": 0.13}, "d_pC_per_N": {"d15": 1.5, "d24": -4.7, "d31": 1.0, "d32": -5.0, "d33": 4.5}, "elastic_constants_GPa": {"C11": 102, "C12": 19.2, "C13": 28.9, "C22": 22.0, "C23": 28.7, "C33": 55.4, "C44": 52.4, "C55": 19.9, "C66": 8.3}}, "ground_state": {"method": "r²SCAN", "program": "dft", "energy_above_hull_meV_per_atom": 0, "magnetic_order": "none"}, "notes_on_the_results": {"notes": ["The longitudinal e is largest in size along (x, y, z) = (0.00, 0.86, 0.51), at −0.15 C/m². Of that, −0.23 comes from the electrons with the atoms held, and +0.08 from the atoms' shifts, to which the vibration at 97 cm⁻¹ (61% O and 31% Cr, by kinetic energy) gives +0.14.", "A plate's most nearly longitudinal thickness vibration has a coupling k² of up to 0.7%, with the plate's normal along (x, y, z) = (0.14, 0.96, 0.26). Along it, the static permittivity with the cell held is 12.5, and the stiffness against stretching is 36 GPa. A shear thickness vibration's k² is up to 1.1%, with the normal along b. Its motion is along (x, y, z) = (0.00, 0.00, 1.00), with an e of 0.25 C/m² in size and a stiffness at zero field of 52.4 GPa. The static permittivity along that normal is 12.3.", "In a film that its substrate holds in the plane, the transverse coefficient e₃₁,f, which is the charge on its faces for a stretch in the plane, is up to 0.23 C/m² in size, with the film's normal along (x, y, z) = (0.00, 0.81, 0.58). With that normal, e₃₁,f is +0.23 C/m² for a stretch along (x, y, z) = (0.00, −0.58, 0.81), against +0.13 for one across that. Of the +0.23, +0.25 comes from the electrons with the atoms held, and −0.02 from the atoms' shifts. The harvesting figure e₃₁,f²/ε is up to 0.45 GPa, with the normal along (x, y, z) = (0.00, 0.81, 0.58), where the film's relative permittivity is 12.9.", "In size, the largest longitudinal d is 4.5 pC/N, along c. The largest voltage coefficient g of a plate with electrodes on its faces, which is d over the free crystal's permittivity, both along its normal, is 35.9 mV m/N, along c. The largest shear coefficient of any cut is 8.3 pC/N in size, with the field along (x, y, z) = (0.00, 0.53, 0.85), and the shear in a plane that contains the field. The hydrostatic coefficient, which is the polarisation that an equal pressure on all sides gives, is 0.5 pC/N in size. For a field along the polar axis, in whichever sense gives the larger result, the least of the three principal strain coefficients is −4.5 pC/N."]}, "run_times": {"this_property": ["r²SCAN DFPT Γ-point phonons, permittivity and Born charges with their ground state (22 atoms, 54 k-points, further k-points of its own for the field's response): 1.8 min on 16 vCPUs (Intel Xeon).", "r²SCAN single point with Berry-phase polarisation, 7 runs (22 atoms, 60 k-points): 35 to 49 s each on 4 vCPUs (Intel Xeon), summing to 4.8 min.", "Together these used 48 vCPU-minutes."]}}